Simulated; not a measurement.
{"formula": "K2Ag2TiS4", "space_group": "P4_2/mcm", "property": "spin–orbit splittings at the band edges", "method": {"name": "r²SCAN with spin–orbit coupling", "program": "dft", "known_error": "In our tests on 11 semiconductors with no atom heavier than tellurium, r²SCAN's split-off energies were typically 5% under the measured ones (in Carrier and Wei, arXiv:cond-mat/0403409), while its gaps are usually too narrow, and its spin splittings have had only one test against measurement (Sakano et al., arXiv:1205.3005)."}, "notes": ["The bands, and so the gap, were made self-consistent with spin–orbit coupling, with no atom moved.", "The crystal has an inversion, which with time reversal keeps every level twofold, so no band's spins are split.", "The remaining notes are on the crystal's structure and ground state.", "r²SCAN+rVV10 puts Cu's and Ag's filled d levels too high, so such a compound's gap is typically 0.6 to 1.1 eV too narrow, and can close."], "structure": {"cell": {"a": 5.862, "c": 12.872}, "sites": [["K", "4i", 0.2617, 0.2617, 0], ["Ag", "4e", 0, 0.5, 0.25], ["Ti", "2b", 0, 0, 0.25], ["S", "8o", 0.2183, 0.2183, 0.3599]], "relaxed_in": "r²SCAN+rVV10", "starting_structure": "a calculated one from the Open Quantum Materials Database"}, "values": {"r²SCAN_gap_without_the_coupling_eV": 1.69, "r²SCAN_gap_with_the_coupling_eV": 1.68, "valence_top_at": "M", "conduction_bottom_at": "Γ", "valence_spin_splitting_meV": 0, "valence_spin_splitting_coefficient_α_eV_Å": 0, "conduction_spin_splitting_meV": 0, "conduction_spin_splitting_coefficient_α_eV_Å": 0}, "ground_state": {"method": "r²SCAN+rVV10", "program": "dft", "energy_above_hull_meV_per_atom": 0, "magnetic_order": "none"}, "notes_on_the_results": {"notes": ["Without the coupling, neither edge is a threefold level that lies clear of the other bands, so no split-off energy is given."]}, "run_times": {"this_property": ["r²SCAN single point, 2 runs (18 atoms): 21 s (32 k-points) and 33 s (100 k-points) on 4 vCPUs (Intel Xeon).", "r²SCAN single point with band energies (18 atoms, 32 k-points, bands at 25 k-points): 23 s on 16 vCPUs (Intel Xeon).", "r²SCAN single point with band energies (18 atoms, 32 k-points, bands at 6 k-points): 15 s on 4 vCPUs (Intel Xeon).", "r²SCAN+SOC single point with band energies (18 atoms, 32 k-points, with a search for the band edges over many further k-points): 11 s on 16 vCPUs (AMD EPYC).", "Together these used 14 vCPU-minutes."]}}